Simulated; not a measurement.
{"subject": "Diffusion of one Ta adatom on bare Si(100), with buckled dimers (p(2×2))", "series": ["Adatoms on bare Si(100), with buckled dimers (p(2×2)), in which the adatom changes", "Ta adatoms on bare faces of compounds and semiconductors, in which the substrate changes"], "substrate": "The cell has H₁₆Si₅₆ and one adatom, in 10.87 × 10.87 Å at 90°, and is 24.7 Å high. The slab was cut from the bulk crystal, with 7 atomic layers and an H-capped back. The lowest 2 layers and their H are held. Its lattice constants are r²SCAN+rVV10's. The p(2×2) buckling stands in for the real face's closely related c(4×2). The clean slab was relaxed in each semilocal method, also from one random shake, which found nothing lower by over 0.02 eV.", "method": {"r²SCAN+rVV10": "Plane-wave PAW in the DFT code, with a cutoff of 510 eV (the middle of a smooth one), 2 × 2 k-points shifted off Γ, Gaussian smearing of 0.01 eV extrapolated to zero, and a dipole correction. Spin is collinear, with a free moment. Each site and saddle is converged to 0.03 eV/Å on DFT's own forces, and each saddle's DFT curvature along its path is negative or nearly zero, unless a doubt says otherwise. Forces had an SCF tolerance of 1e-6 eV an atom, which is looser than the default. Each energy had the default, and the program's search for lower electronic states.", "rev-vdW-DF2": "Converged in the same way in the same cell, with a cutoff of 510 eV. Its points began at r²SCAN+rVV10's, and it had no search of its own for other sites or paths.", "PBEsol": "Converged in the same way in the same cell, with a cutoff of 510 eV. Its points began at r²SCAN+rVV10's, and it had no search of its own for other sites or paths.", "HSE06+D3(BJ)": "Single points on r²SCAN+rVV10's structures, at 510 eV, with the search for lower electronic states. D3 has its published weights, under which its coefficients can jump along a path, so the barriers are HSE06's without it. Only each route's highest saddle was repeated.", "search": "The learned potential PET-MAD-S v1.6.0 and then PET-OMat-S v1.0.0, corrected to this case's 124 r²SCAN+rVV10 points, proposed the structures. From 17 unlike places it found 8 sites and traced 47 paths between sites. Exchange with the surface's atoms isn't covered. Every energy here is DFT's, but which sites a saddle joins, and the stability of each point in other directions, rest on that corrected potential. Routes that stop at a minimum beneath the surface weren't sought.", "left_out": "The energies have no zero-point or thermal part, and no spin–orbit coupling. The cell is neutral, and the surface has no defects but those named."}, "known_errors": ["Against 87 measured barriers on flat faces, mostly of metals, r²SCAN+rVV10's median error is 26% (0.08 eV), more often too high than too low, which misses our mark of 20%. Between cases that share an adatom or a substrate and differ by over 0.1 eV, it has the right order in 169 of 186 pairs, with a mean error of 47% of the mean difference. The measurements have errors too, and those of different laboratories sometimes differ severalfold. Only 9 of them aren't on metals (Ge(001), Si(001), TiO2(110), graphene), and there the median error is 31% (0.09 eV), or 26% in PBEsol.", "Against 26 measured adsorption energies of metal atoms, nearly all on metals, r²SCAN+rVV10's median error is 26% (0.53 eV; always guessing the measured median gives 15%), and it binds too strongly in 21. That misses our mark of 10%.", "A harder search from other starts, begun on another potential, was made for 19 random cases of this sort (4 slower ones, on the less symmetric faces above all, had not ended, and may do worse). It changed 1 of 18 barriers by over 0.03 eV (+0.12 eV), and 3 more had a value in only one of the searches. Rearranged structures are only met by chance, and it met one over 0.1 eV below the usual search's lowest in 4 of those cases. In one its lowest site was 0.1 eV (3%) lower.", "Thicker or wider slabs of this sort weren't tried with an adatom."], "meanings": "An adsorption energy is from the clean slab and the free atom, and is negative where the atom binds. A barrier for hopping is the highest saddle on the lowest route that was found from the adatom's lowest site to a copy of it, less that site's energy. A structure counts as rearranged, and not as a site, if an atom of the slab has left its place, or if the adatom lies over 2 Å below where it would touch the slab from above (by covalent radii).", "doubts": ["Some of these results are doubtful; see the notes after them."], "energies_eV": {"adsorption energy": {"r²SCAN+rVV10": -6.796, "rev-vdW-DF2": -6.586, "PBEsol": -7.57, "HSE06+D3(BJ)": -6.429}}, "not_found": ["The barrier for hopping in the easiest direction isn't given in r²SCAN+rVV10, as a further search has converged a lower route.", "The barrier for hopping in the easiest direction isn't given in rev-vdW-DF2, as a further search in r²SCAN+rVV10 has converged a lower route.", "The barrier for hopping in the easiest direction isn't given in PBEsol, as a further search in r²SCAN+rVV10 has converged a lower route.", "The barrier for hopping in the easiest direction isn't given in HSE06, as a further search in r²SCAN+rVV10 has converged a lower route."], "agreement_between_methods": ["The adsorption energy spans 1.141 eV among these 4 methods, or 17% of their mean size.", "They agree on the sign of each energy that more than one of them gives."], "sites_and_saddles_in_r²SCAN+rVV10": {"lowest site": {"nearest_neighbours_A": "2 Si at 2.44, 2 Si at 2.46, 2 Si at 2.64", "height_over_the_clean_slab's_outermost_atom_A": 0.4, "most_displaced_atom_of_the_slab": "Si, by 0.69 Å", "adatom's_Hirshfeld_moment_muB": 0.76, "cell's_moment_muB": 1.0, "highest_filled_and_lowest_empty_level_at_the_sampled_k_points_from_the_vacuum_eV": {"r²SCAN+rVV10": [-5.13, -4.71], "HSE06+D3(BJ)": [-5.25, -4.55]}, "atoms_around_the_adatom_A": "Ta 0.00 0.00 0.00; Si 0.47 2.33 -0.57; Si -0.47 -2.33 -0.57; Si 2.35 0.44 -0.58; Si -2.35 -0.44 -0.58; Si -1.22 1.22 -2.00; Si 1.22 -1.22 -2.00; Si 0.00 0.00 -3.53"}, "saddle of the hop, whose barrier isn't given": {"nearest_neighbours_A": "1 Si at 2.44, 1 Si at 2.48, 1 Si at 2.67", "height_over_the_clean_slab's_outermost_atom_A": 1.06, "most_displaced_atom_of_the_slab": "Si, by 0.46 Å", "adatom's_Bader_charge_e": 0.66, "adatom's_Hirshfeld_moment_muB": 1.72, "cell's_moment_muB": 1.0, "highest_filled_and_lowest_empty_level_at_the_sampled_k_points_from_the_vacuum_eV": {"r²SCAN+rVV10": [-4.47, -4.05], "HSE06+D3(BJ)": [-4.55, -3.81]}, "adatom's_rough_share_of_the_motion_along_the_path": 0.81, "atoms_around_the_adatom_A": "Ta 0.00 0.00 0.00; Si -0.91 -1.72 -1.47; Si 1.82 1.02 -1.34; Si -0.03 0.17 -2.67; Si 0.88 -3.32 -1.00; Si 3.50 -0.66 -1.48"}, "other site 1": {"energy_over_the_lowest_site_eV": 0.684, "nearest_neighbours_A": "2 Si at 2.55, 1 Si at 2.75, 2 Si at 2.79, 2 Si at 2.83", "height_over_the_clean_slab's_outermost_atom_A": -0.24, "most_displaced_atom_of_the_slab": "Si, by 0.96 Å, with its neighbours 1 Si at 2.39, 1 Si at 2.42, 1 Si at 2.51, 1 Ta at 2.79 Å", "adatom's_Bader_charge_e": 1.12, "adatom's_Hirshfeld_moment_muB": 0.71, "cell's_moment_muB": 1.0, "highest_filled_and_lowest_empty_level_at_the_sampled_k_points_from_the_vacuum_eV": {"r²SCAN+rVV10": [-5.04, -4.47]}, "atoms_around_the_adatom_A": "Ta 0.00 0.00 0.00; Si -1.46 1.41 -1.54; Si 1.42 -1.46 -1.54; Si -0.01 -0.01 -2.75; Si -0.24 2.78 0.05; Si 2.78 -0.24 0.05; Si -2.81 0.24 0.07; Si 0.24 -2.82 0.07"}}, "clean_surface": {"band_edges_on_a_Γ_centred_2x2_mesh_from_the_vacuum_eV": {"r²SCAN+rVV10": [-5.36, -4.98], "HSE06+D3(BJ)": [-5.52, -4.79]}, "the_same_at_the_k_points_of_the_adatom's_runs,_which_can_miss_the_edges": {"r²SCAN+rVV10": [-5.35, -4.9], "HSE06+D3(BJ)": [-5.51, -4.7]}}, "free_atom": {"moment_muB": {"r²SCAN+rVV10": 3.0, "rev-vdW-DF2": 3.0, "PBEsol": 3.0, "HSE06+D3(BJ)": 3.0}}, "notes_on_the_results": {"doubts": ["For the lowest site, saddle of the hop and clean slab, the program warned in HSE06+D3(BJ) that D3's coefficients switch near this geometry, which affects the adsorption energy.", "In PBEsol the spin differs between a site and its saddle. The barrier assumes that it changes freely, and a crossing of the two states elsewhere on the path could lie higher."]}, "run_times": ["r²SCAN+rVV10 relaxation of a clean slab (72 atoms): 61 s on 16 vCPUs (AMD EPYC).", "search for sites and paths on the learned potential PET-MAD-S v1.6.0 (73 atoms): 338 s on 8 vCPUs (AMD EPYC).", "r²SCAN+rVV10 single points that steer the search in the DFT code, 31 runs (73 atoms): 46 to 409 s each on 16 vCPUs (AMD EPYC, AMD EPYC 9755, Intel Xeon, Intel Xeon 6975P-C).", "search for sites and paths on the learned potential PET-OMat-S v1.0.0, corrected to the DFT points so far, 4 runs (73 atoms): 356 to 2,690 s each on 8 vCPUs (AMD EPYC).", "r²SCAN+rVV10 points that settle a minimum, and its search for lower states, in the DFT code, 3 runs (73 atoms): 163 to 290 s each on 16 vCPUs (AMD EPYC, Intel Xeon).", "r²SCAN+rVV10 points that settle a saddle, and its search for lower states, in the DFT code, 8 runs (73 atoms): 224 to 1,978 s each on 16 vCPUs (AMD EPYC, AMD EPYC 9755, Intel Xeon, Intel Xeon 6975P-C).", "search for sites and paths on the learned potential PET-OMat-S v1.0.0, corrected to the DFT points so far, 5 runs (73 atoms): 607 to 1,236 s each on 16 vCPUs (AMD EPYC, Intel Xeon).", "r²SCAN+rVV10 single point of a clean slab, with the search for lower states, in the DFT code (72 atoms): 67 s on 16 vCPUs (AMD EPYC).", "r²SCAN+rVV10 states of a free atom in the DFT code (1 atoms): 64 s on 8 vCPUs (AMD EPYC).", "r²SCAN+rVV10 single point of a clean slab, for its band edges, in the DFT code (72 atoms): 7 s on one H100.", "r²SCAN+rVV10 single points for the adatom's vibrations in the DFT code, 2 runs (73 atoms): 204 to 360 s each on 16 vCPUs (Intel Xeon).", "rev-vdW-DF2 relaxation of a clean slab, 2 runs (72 atoms): 26 to 85 s each on 16 vCPUs (AMD EPYC).", "rev-vdW-DF2 single point of a clean slab, with the search for lower states, in the DFT code (72 atoms): 47 s on 16 vCPUs (AMD EPYC).", "rev-vdW-DF2 states of a free atom in the DFT code (1 atoms): 44 s on 8 vCPUs (AMD EPYC).", "rev-vdW-DF2 points that settle a minimum, and its search for lower states, in the DFT code, 2 runs (73 atoms): 138 to 148 s each on 16 vCPUs (Intel Xeon 6975P-C).", "rev-vdW-DF2 points that settle a saddle, and its search for lower states, in the DFT code (73 atoms): 176 s on 16 vCPUs (Intel Xeon).", "PBEsol relaxation of a clean slab, 2 runs (72 atoms): 13 to 61 s each on 16 vCPUs (AMD EPYC).", "PBEsol single point of a clean slab, with the search for lower states, in the DFT code (72 atoms): 36 s on 16 vCPUs (AMD EPYC).", "PBEsol states of a free atom in the DFT code (1 atoms): 22 s on 8 vCPUs (AMD EPYC).", "PBEsol points that settle a minimum, and its search for lower states, in the DFT code, 2 runs (73 atoms): 141 to 222 s each on 16 vCPUs (AMD EPYC, Intel Xeon).", "PBEsol points that settle a saddle, and its search for lower states, in the DFT code (73 atoms): 328 s on 16 vCPUs (Intel Xeon).", "HSE06+D3(BJ) single point of a clean slab, with the search for lower states, in the DFT code (72 atoms): 26 s on one H100.", "HSE06+D3(BJ) states of a free atom in the DFT code (1 atoms): 63 s on 8 vCPUs (AMD EPYC).", "HSE06+D3(BJ) single point of a clean slab, for its band edges, in the DFT code (72 atoms): 10 s on one H100.", "HSE06+D3(BJ) single points, with the search for lower states, in the DFT code (73 atoms): 52 s on one H100."]}